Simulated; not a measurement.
{"formula": "YbP", "space_group": "Fm-3m", "property": "relaxed structure and ground state", "method": {"name": "rVV10", "program": "VASP 6.6.1", "in_general": "The crystal is relaxed with density functional theory in VASP, a plane-wave PAW code, using rVV10, a nonlocal van der Waals functional, with spin. DFT starts from a learned potential's guess (PET-MAD or PET-OMat) where that lies near the starting structure, and from the starting structure too where the guess goes far. A few collinear magnetic orders are tried wherever a moment survives, and the relaxation keeps the starting symmetry unless such an order lowers it. All this is at 0 K, for perfectly ordered crystals, without zero-point energy, spin–orbit coupling or a Hubbard U. VASP gives the energies, forces and stresses, and our own optimiser moves the atoms and the cell, with the stress corrected for the finite cutoff."}, "notes": ["Yb's 4f electrons are in the valence. Functionals often place such levels poorly, and we haven't tested rVV10 on them.", "This is the lowest state found from two collinear starts."], "structure": {"cell": {"a": 5.641}, "sites": [["Yb", "4a", 0, 0, 0], ["P", "4b", 0.5, 0.5, 0.5]], "relaxed_in": "rVV10", "starting_structure": "a calculated one from the Materials Project", "before_relaxation": {"space_group": "Fm-3m", "cell": {"a": 5.8}, "sites": [["Yb", "4a", 0, 0, 0], ["P", "4b", 0.5, 0.5, 0.5]]}}, "values": {"volume_Å3_per_atom": 22.43, "density_g_per_cm3": 7.55, "formation_energy_eV_per_atom": -1.225, "band_gap_eV": 0.0, "magnetic_order": "none"}, "notes_on_the_results": {"notes": ["Relaxed YbP: space group Fm-3m, 2 atoms in the primitive cell, 22.43 Å³ per atom, 7.55 g/cm³", "Neighbours: Yb has 6 P at 2.82 Å [YbP₆ octahedron]. P has 6 Yb at 2.82 Å. The shortest Yb–Yb distance is 3.99 Å.", "Formation energy: −1.225 eV per atom, from fcc Yb (space group Fm-3m) and black P (space group Cmce; measured enthalpies usually start from red P or else from white P, which lies higher).", "Magnetism: no moments.", "Band gap (rVV10): none, so it is a metal. The density of states at the Fermi level, averaged over about 0.1 eV, is 1.67 per eV per atom."]}, "run_times": {"this_calculation": ["VASP, rVV10 single point, 3 runs (2 atoms, light settings): from 15 s (5×5×5 k-mesh, spin-polarised) to 33 s (1,024 k-points, spin-polarised) on 16 vCPUs, summing to 65 s.", "The learned potential PET-OMat, finite-difference Hessian to precondition DFT's relaxation, 5 runs (2 atoms): 8 to 10 s each on 4 vCPUs (AMD EPYC), summing to 48 s.", "VASP, rVV10 relaxation, 5 runs (2 atoms): from 61 s (13×13×13 k-mesh, 3 steps) to 2.7 min (1,024 k-points, spin-polarised, 5 steps) on 16 vCPUs, summing to 10 min.", "VASP, rVV10 single point with band energies (2 atoms, 1,024 k-points, bands at 96 k-points): 32 s on 16 vCPUs (AMD EPYC).", "Together these used 3.2 vCPU-hours."]}}